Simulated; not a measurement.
{"formula": "Ba2Cu3O4Cl2", "space_group": "I4/mmm", "property": "a calculation that gave no result", "of": {"calculation": "magnetocrystalline anisotropy", "settings": {"functional": "r2SCAN", "self-consistent": false}}, "method": {"name": "magnetocrystalline anisotropy, for the crystal as relaxed in r²SCAN+U (U = 3 eV on Cu)", "program": "dft"}, "notes": ["The remaining notes are on the crystal's structure and ground state.", "In our tests on ten oxides and oxychlorides of divalent Cu, the gap in r²SCAN with a U missed measured ones by 0.4 eV on average, and was from 1.0 too narrow to 0.4 too wide.", "r²SCAN+U can choose the wrong magnetic order, or give one to a crystal that really has none."], "caution": "The crystal's structure or ground state is in some doubt; see the notes after the results.", "structure": {"cell": {"a": 5.514, "c": 14.014}, "sites": [["Ba", "4e", 0, 0, 0.3621], ["Cu", "2a", 0, 0, 0], ["Cu", "4c", 0, 0.5, 0], ["O", "8h", 0.2481, 0.2481, 0], ["Cl", "4d", 0, 0.5, 0.25]], "relaxed_in": "r²SCAN+U (U = 3 eV on Cu)", "starting_structure": "a measured one from the Crystallography Open Database"}, "ground_state": {"method": "r²SCAN+U", "program": "dft", "energy_above_hull_meV_per_atom": 0, "magnetic_order": "ferrimagnetic", "kind_of_order_is_decided_in_this_method": false}, "notes_on_the_results": {"notes": ["The anisotropy is not settled, since r²SCAN loses the gap that the crystal has in its ground state; and since the spins' response to spin–orbit coupling could not be solved in second variation. The finest k-mesh has 243 points, with a smearing of 0.1 eV.", "The remaining notes are on the crystal's structure and ground state.", "The magnetic order is undecided, since the lowest states are too close to rank with confidence."]}, "run_times": {"this_calculation": ["r²SCAN single point with force-theorem magnetic anisotropy, stopped by an error (11 atoms, 64 k-points, spin-polarised): 21 s on 16 vCPUs (AMD EPYC).", "r²SCAN single point (11 atoms, 64 k-points, spin-polarised): 35 s on 4 vCPUs (AMD EPYC).", "r²SCAN single point (11 atoms, 243 k-points, spin-polarised): 27 s on 16 vCPUs (AMD EPYC).", "pymatgen, Ewald sums of magnetic dipoles: 1 s on 4 vCPUs (Intel Xeon).", "Together these used 15 vCPU-minutes."]}}